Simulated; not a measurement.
{"material": "amorphous In₅₂Si₂₇W₁₆Ga₅ oxide", "family": "amorphous oxide semiconductors", "design": {"base": "In", "second": "W", "second_percent": 16, "third": "Si", "third_percent": 27, "fourth": "Ga", "fourth_percent": 5}, "nominal_atomic_percent": {"Ga": 1.74, "In": 18.09, "O": 65.22, "Si": 9.39, "W": 5.57}, "method": "The learned potential PET-MAD-S 1.6 cooled 6 melts of about 100 atoms (starting temperature 3700 to 4200 K) at 81 to 93 K/ps, with its pressure corrected to DFT's, to 45% of their starting temperature, and then to 300 K in a few ps. r²SCAN+rVV10 then relaxed each glass's atoms and volume at 0 K. Springs kept the hot anions from pairing. So fast a quench leaves more disorder than a real glass has, and the composition may really crystallise or unmix. VASP then calculated the cells in r²SCAN+rVV10 at one k-point, without spin. A cell counts as relaxed if no force is over 0.15 eV/Å. A learned potential proposes how the ions follow a strain or a field, and directions in which it slides are pinned. That can leave one cell's modulus a fifth too high. The moduli are Voigt's averages, an upper bound. Neighbours are counted within 1.32 times the cation's usual distance to its three nearest anions, and their means are over the cations. The mean bond length averages each kind of bond's median. The formation energy is from the elements' crystals and molecules, whose runs had their own cutoff and k-meshes, with no correction. The electrons' responses are plain r²SCAN's. The spectrum is of independent electrons on a finer mesh, with the empty bands raised by HSE06's shift. Tauc's line is fitted where α is 30,000 to 200,000 per cm, and no gap is given where it ends well below the cells' lowest transitions. The index is at 633 nm, from ε∞ in a finite field, with that spectrum's dispersion.", "check_against_measurements": {"summary": "Against measurements on dense films and bulk glasses of oxides and oxynitrides, this method's mean error, and its root-mean-square error in a change, were: density 1% low and 5% (45 cases); Young's modulus 18% low and 21% (29 cases); index 1% high and 3% (34 cases); dielectric constant κ 3% low and 37% (76 cases); Tauc gap 13% low and 23% (31 cases, and 1 with no value). Over amorphous materials of all sorts, they were 1% high and 2% for 50 bond lengths, and 1% high and 13% for 53 coordination numbers. No formation energy or thermal conductivity was compared.", "properties": {"density": {"bar": "met", "least_change_taken_as_resolved": "12%"}, "Young's modulus": {"bar": "missed, with an error in a change of 21% (23% among films), against a bar of 11% and 64% for predicting no change", "least_change_taken_as_resolved": "26%"}, "refractive index": {"bar": "missed, with an error in a change of 4.1% among films, against a bar of 3.5% and 19% for predicting no change", "least_change_taken_as_resolved": "7%"}, "dielectric constant κ": {"bar": "missed, with an error in a change of 37% (45% among films), against a bar of 15% and 90% for predicting no change", "least_change_taken_as_resolved": "57%"}, "mean bond length": {"bar": "missed, with an error in a change of 2.7% among films, against a bar of 2% and 22% for predicting no change", "least_change_taken_as_resolved": "4%"}, "mean coordination number": {"bar": "missed, with an error in a change of 13% (15% among films), against a bar of 10% and 69% for predicting no change", "least_change_taken_as_resolved": "17%"}}}, "density_g_per_cm3": {"mean": 5.542, "standard_error": 0.053, "cells": 6}, "youngs_modulus_gpa": {"mean": 80.122, "standard_error": 4.147, "cells": 6}, "refractive_index": {"mean": 1.881, "standard_error": 0.018, "cells": 4}, "static_dielectric_constant": {"mean": 10.97, "standard_error": 0.625, "cells": 4}, "tauc_gap_ev": {"mean": 3.877, "standard_error": 0.037, "cells": 4}, "mean_coordination": {"mean": 5.043, "standard_error": 0.047, "cells": 6}, "mean_bond_length_angstrom": {"mean": 1.976, "standard_error": 0.005, "cells": 6}, "formation_energy_ev_per_atom": {"mean": -2.211, "standard_error": 0.003, "cells": 6}, "reuss_lower_bound_on_youngs_modulus_gpa": 71.435, "neighbours": {"Ga": {"O": {"number": 4.727, "median_distance_angstrom": 1.897}}, "In": {"O": {"number": 5.578, "median_distance_angstrom": 2.148}}, "O": {"Ga": {"number": 0.132, "median_distance_angstrom": 1.897}, "In": {"number": 1.547, "median_distance_angstrom": 2.148}, "Si": {"number": 0.588, "median_distance_angstrom": 1.636}, "W": {"number": 0.427, "median_distance_angstrom": 1.845}}, "Si": {"O": {"number": 4.053, "median_distance_angstrom": 1.636}}, "W": {"O": {"number": 5.091, "median_distance_angstrom": 1.845}}}, "spectrum": {"note": "Near and below the gap it includes the defect states that so fast a quench leaves.", "photon_energy_ev": [2.9, 3.4, 3.9, 4.4, 4.9, 5.4, 5.9, 6.4, 6.9], "epsilon_2": [0.0, 0.001, 0.033, 0.265, 0.758, 1.414, 2.26, 2.658, 2.701]}, "notes_on_the_results": {"remarks": ["HSE06's highest filled and lowest empty levels at Γ, which may be a defect's, lie 3.53, 3.95, 3.48, 3.76 eV apart in the cells. It puts the six levels on each side of the gap 1.12 eV further apart, on average, than r²SCAN does.", "Tauc's line is fitted to the cells' mean r²SCAN spectrum of independent electrons, raised by that much, where α is 30,000 to 200,000 cm⁻¹. α first reaches 10,000 cm⁻¹ at 4.15 eV and 100,000 cm⁻¹ at 5.00 eV.", "The cells' own indices are 1.927, 1.839, 1.872, 1.884, and those cells' mean density is 5.532 g/cm³."]}, "run_times": ["melt and quench on the learned potential PET-MAD-S 1.6 (with VASP's single points, to correct its pressure), 6 runs (100 to 101 atoms): 2,489 to 4,967 s each on 16 vCPUs (AMD EPYC, Intel Xeon).", "r²SCAN+rVV10 relaxation in VASP, 6 runs (100 to 101 atoms): 2,853 to 6,741 s each on 16 vCPUs (AMD EPYC, Intel Xeon).", "r²SCAN response to a field in VASP, 4 runs (100 to 101 atoms): 1,956 to 3,942 s each on 16 vCPUs (AMD EPYC, Intel Xeon).", "r²SCAN+rVV10 force constants in VASP, 4 runs (100 to 101 atoms): 1,254 to 3,537 s each on 16 vCPUs (AMD EPYC, Intel Xeon).", "r²SCAN+rVV10 elastic constants in VASP, 6 runs (100 to 101 atoms): 2,045 to 3,767 s each on 16 vCPUs (AMD EPYC, Intel Xeon).", "HSE06 levels in VASP, 4 runs (100 to 101 atoms): 247 to 347 s each on 16 vCPUs (AMD EPYC, Intel Xeon).", "r²SCAN optical spectrum in VASP, 4 runs (100 to 101 atoms): 1,043 to 2,329 s each on 16 vCPUs (AMD EPYC, Intel Xeon)."]}